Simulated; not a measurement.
{"formula": "HgAs2", "space_group": "P-3m1", "property": "Seebeck coefficient against doping and temperature", "of": {"carriers": "electrons"}, "method": {"name": "Boltzmann equation at a constant relaxation time, on HSE06's bands with spin–orbit coupling, as our own script fitted them to its levels and r²SCAN's", "program": "The DFT code and BoltzTraP2 26.3.1", "known_error": "In our tests on 16 doped crystals with gaps under 1 eV in r²SCAN, it missed 66 measured coefficients by 20 μV/K in the median, and nine in ten by under 70."}, "notes": ["BoltzTraP2 interpolated the bands from 452 k-points that symmetry leaves distinct, and misses further points near the edges by about 1 meV.", "The undoped values hang on the gap, and the coefficient above all on the assumption that electrons and holes have the same relaxation time. At 300 K they hold only for a perfect crystal, since a real one's defects can outnumber so few carriers.", "Each mass is that of one parabolic band with as many electrons and the same conductivity or Seebeck coefficient. Those are of the electrons alone, and count the undoped crystal's own among them.", "The values without an axis are for grains of all orientations side by side.", "While one sign of carrier conducts, the coefficient depends on how the relaxation time changes with energy, and not on its length. The second set of values has scattering in proportion to the density of states, which in doped crystals missed measurements by more, nearly always falling short, and sometimes had the wrong sign.", "Doping only moves the Fermi level in the static crystal's bands, which is crude at 10²¹ per cm³. Phonon drag and polarons are left out, and whether the crystal can be so doped or so heated isn't calculated.", "The remaining notes are on the crystal's structure and ground state.", "With spin–orbit coupling a gap in r²SCAN+rVV10 is usually too narrow, so it needn't be nearer the real one than the gap without."], "caution": "Some of these results are doubtful; see the notes after them.", "structure": {"cell": {"a": 3.551, "c": 7.384}, "sites": [["Hg", "1a", 0, 0, 0], ["As", "2d", "1/3", "2/3", 0.4067]], "relaxed_in": "r²SCAN+rVV10", "starting_structure": "a calculated one from the Alexandria database"}, "values": {"net_doping_per_cm3": [1e+18, 1e+19, 1e+20, 1e+21], "seebeck_coefficient_microvolt_per_K": {"300 K": [-418, -233, -83, -30], "600 K": [-122, -279, -157, -61], "900 K": [-86, -161, -207, -88]}, "seebeck_coefficient_with_scattering_by_density_of_states_microvolt_per_K": {"300 K": [-371, -188, -47, -5], "600 K": [-150, -232, -93, -13], "900 K": [-82, -132, -129, -24]}, "seebeck_coefficient_by_axis_microvolt_per_K": {"a": {"300 K": [-424, -233, -82, -29], "600 K": [-366, -316, -154, -59], "900 K": [-304, -305, -209, -85]}, "c": {"300 K": [-396, -234, -87, -33], "600 K": [185, -163, -168, -66], "900 K": [154, 71, -202, -97]}}, "conductivity_over_relaxation_time_1e18_per_ohm_m_s": {"300 K": [0.16, 1.6, 15, 130], "600 K": [0.82, 1.7, 15, 130], "900 K": [3.3, 3.7, 15, 120]}, "conductivity_over_relaxation_time_by_axis_1e18_per_ohm_m_s": {"a": {"300 K": [0.19, 1.9, 18, 140], "600 K": [0.69, 2.0, 17, 140], "900 K": [2.6, 3.4, 17, 130]}, "c": {"300 K": [0.096, 0.93, 9.1, 100], "600 K": [1.1, 1.2, 9.3, 98], "900 K": [4.7, 4.3, 10, 95]}}, "undoped_seebeck_coefficient_microvolt_per_K": {"300 K": -71, "600 K": -70, "900 K": -76}, "undoped_seebeck_coefficient_with_scattering_by_density_of_states_microvolt_per_K": {"300 K": -166, "600 K": -112, "900 K": -75}, "undoped_seebeck_coefficient_by_axis_microvolt_per_K": {"a": {"300 K": -557, "600 K": -362, "900 K": -302}, "c": {"300 K": 382, "600 K": 227, "900 K": 162}}, "undoped_conductivity_over_relaxation_time_1e18_per_ohm_m_s": {"300 K": 0.023, "600 K": 0.79, "900 K": 3.3}, "undoped_conductivity_over_relaxation_time_by_axis_1e18_per_ohm_m_s": {"a": {"300 K": 0.017, "600 K": 0.6, "900 K": 2.5}, "c": {"300 K": 0.036, "600 K": 1.2, "900 K": 4.8}}, "undoped_carriers_of_each_sign_per_cm3": {"300 K": 8.1e+16, "600 K": 3.1e+18, "900 K": 1.3e+19}, "fermi_level_above_the_conduction_band_bottom_eV": {"300 K": [-0.06, 0.0, 0.12, 0.44], "600 K": [-0.12, -0.05, 0.1, 0.43], "900 K": [-0.12, -0.09, 0.06, 0.41]}, "conductivity_mass_in_electron_masses": {"300 K": [0.18, 0.18, 0.19, 0.22], "600 K": [0.19, 0.19, 0.19, 0.22], "900 K": [0.19, 0.19, 0.2, 0.23]}, "seebeck_mass_in_electron_masses": {"300 K": [0.59, 0.59, 0.62, 1.0], "600 K": [0.64, 0.65, 0.71, 1.0], "900 K": [0.73, 0.74, 0.79, 1.0]}, "highest_power_factor_over_relaxation_time_1e10_W_per_m_K2_s": {"300 K": 14, "600 K": 48, "900 K": 96}, "doping_at_that_power_factor_per_cm3": {"300 K": 4e+20, "600 K": 5e+20, "900 K": 7e+20}, "seebeck_coefficient_at_that_power_factor_microvolt_per_K": {"300 K": -49, "600 K": -81, "900 K": -103}, "with_a_coefficient_of_at_least_100_microvolt_per_K": {"highest_power_factor_over_relaxation_time_1e10_W_per_m_K2_s": {"300 K": 11, "600 K": 47}, "doping_at_that_power_factor_per_cm3": {"300 K": 5e+19, "600 K": 3e+20}, "seebeck_coefficient_at_that_power_factor_microvolt_per_K": {"300 K": -123, "600 K": -100}}, "gap_of_these_bands_eV": 0.26}, "ground_state": {"method": "r²SCAN+rVV10", "program": "dft", "energy_above_hull_meV_per_atom": 38, "magnetic_order": "none"}, "notes_on_the_results": {"notes": ["The bands are r²SCAN's, corrected by a fit to HSE06's own levels at 60 k-points. Near the edges the fit misses a point that is left out of it by about 1 meV, on average.", "The bands have a gap of 0.26 eV, against a gap of 0.17 eV in r²SCAN with spin–orbit coupling.", "Within 0.3 eV of their bottom, the conduction bands have minima at M (3 valleys) and at a point near k = (0, 0.32, 0.37) (6 valleys, 0.19 eV higher). Here k is in the reciprocal axes of the conventional cell. Valleys with a barrier of under 15 meV between them count as one.", "The undoped crystal's own electrons and holes change the coefficient by 10 μV/K or more up to 10¹⁹ per cm³ at 600 K and up to 10¹⁹ at 900 K, and the second set's often at heavier doping and lower temperature too. Those values hang on the gap, and on giving electrons and holes the same relaxation time.", "The highest power factor is sought among the dopings of 10¹⁷ to 10²¹ per cm³ that give the coefficient the carriers' own sign, and leave the Fermi level within 0.5 eV of the gap. At 300 and 600 K its coefficient is under 100 μV/K in size, so the carriers' own conduction of heat would leave a poor thermoelectric.", "The remaining notes are on the crystal's structure and ground state.", "In r²SCAN+rVV10, a gap as narrow as this crystal's is often half the real one, or less."]}, "run_times": {"this_property": ["r²SCAN single point, 2 runs (3 atoms): 4 s (540 k-points) and 6 s (144 k-points) on 4 vCPUs.", "r²SCAN single point with band energies, 2 runs (3 atoms, 375 k-points): 6 s (bands at 37 k-points) and 8 s (bands at 208 k-points) on 4 vCPUs (Intel Xeon 6975P-C).", "r²SCAN+SOC single point with band energies, 6 runs (3 atoms, 243 k-points): from 5 s (bands at 13 k-points) to 59 s (bands at 113 k-points) on 4 vCPUs, summing to 1.8 min.", "r²SCAN+SOC single point with band energies (3 atoms, 243 k-points, bands at 185 k-points): 7 s on 16 vCPUs (AMD EPYC).", "Gaussian-process model of a hybrid's correction to the bands, 3 runs: 1 to 2 s each on 4 vCPUs (Intel Xeon), summing to 4 s.", "HSE06+SOC single point with band energies, 2 runs (3 atoms, 108 k-points, light settings): 30 s (bands at 19 k-points) and 71 s (bands at 24 k-points) on 16 vCPUs.", "BoltzTraP2, band interpolation and Boltzmann transport (3 atoms, 4 bands, 452 irreducible k-points): 44 s on 4 vCPUs (Intel Xeon).", "BoltzTraP2, band interpolation and search for valleys (3 atoms, 4 bands, 452 irreducible k-points): 31 s on 4 vCPUs (Intel Xeon).", "Together these used 43 vCPU-minutes."]}}